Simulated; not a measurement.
{"formula": "Na2MoO4", "space_group": "Fd-3m", "property": "the electronic and static permittivities, Born charges and optical vibrations at Γ", "method": {"name": "the dielectric response, starting from the crystal as relaxed in r²SCAN+D3", "program": "our DFT code", "run_in": "r²SCAN+D3", "as_run": ["Our DFT code calculated the response to a field and the vibrations at Γ by perturbation theory in r²SCAN+D3, for the relaxed crystal."], "by_quantity": ["birefringence: r²SCAN+D3, of the electrons alone, at long wavelengths; in size", "refractive index: r²SCAN+D3, of the electrons alone, at long wavelengths"], "in_general": "Perturbation theory gives the electronic permittivity and, except in most magnets, the Born charges. Where it can't take the ground state's functional, another stands in. Harmonic vibrations give the ions' part. Against measurements, r²SCAN's electronic permittivity was typically 5% off (HSE06's 2%), at worst 31% high or 66% low, and the top frequency 3%. Across 120 crystals, r²SCAN's static permittivity was typically 4% off below 20, and 21% above. Our DFT code gives the electrons' response and force constants. A repeat uses VASP. Our own scripts take slopes where runs give only forces or Berry phases, impose symmetry and sum rules, find the modes, and apply Gonze and Lee's formulas."}, "notes": ["Our DFT code calculated the response to a field and the vibrations at Γ by perturbation theory in r²SCAN+D3, for the relaxed crystal."], "structure": {"origin_choice": 2, "cell": {"a": 9.012}, "sites": [["Na", "16c", 0, 0, 0], ["Mo", "8b", 0.375, 0.375, 0.375], ["O", "32e", 0.2615, 0.2615, 0.2615]], "relaxed_in": "r²SCAN+D3", "starting_structure": "a measured one from the Crystallography Open Database"}, "values": {"electronic_permittivity": 2.83, "static_permittivity": 5.7, "refractive_index": 1.682, "birefringence": 0, "lowest_optical_vibration_at_Γ_in_cm⁻¹": 126, "highest_vibration_at_Γ_without_the_longitudinal_shift_in_cm⁻¹": 915, "highest_vibration_at_Γ_with_the_longitudinal_shift_in_cm⁻¹": 922}, "notes_on_the_results": {"notes": ["Electronic permittivity ε∞, with the ions held: 2.83. Well below the gap and above the vibrations, the mean gives a refractive index of 1.682.", "Born charges in e, as means over directions: Na +1.24 (principal values +0.76, +1.48 and +1.48), Mo +3.38, O −1.47 (principal values −2.63, −0.88 and −0.88).", "Static permittivity, with the ions free and the cell held: 5.72. Of the 2.89 that the ions add to the mean, 1.40 comes from the vibration at 239 cm⁻¹ (kinetic energy 91% Na), 0.54 from that at 840 cm⁻¹ (79% O and 21% Mo) and 0.49 from that at 186 cm⁻¹ (78% Na and 17% Mo). The polar vibrations' mean frequency, weighted by what each adds and taken over inverse squares, is 256 cm⁻¹.", "Optical vibrations at Γ, without the longitudinal shift, in cm⁻¹: 126 (×3), 130 (×3), 182 (×3), 186* (×3), 214 (×2), 239* (×3), 256 (×3), 293, 311 (×2), 316* (×3), 383 (×2), 392 (×3), 822 (×3), 840* (×3), 910, 915. Those marked * are infrared-active. The lowest one's kinetic energy is 70% Mo and 30% O, and the highest one's 100% O. With the field that a long polar wave brings, the highest frequency in any direction is 922 cm⁻¹, and that vibration's kinetic energy is 79% O and 20% Mo."]}, "run_times": {"this_calculation": ["Our DFT code, r²SCAN+D3 DFPT Γ-point phonons, permittivity and Born charges with their ground state (14 atoms, 4×4×4 k-mesh): 30 s on 16 vCPUs (AMD EPYC)."]}}